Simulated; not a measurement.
{"formula": "MnFe2", "space_group": "Cmcm", "property": "altermagnetism and spin splitting", "method": {"name": "r²SCAN", "program": "dft", "known_error": "Its classing of a given order agreed with a second analysis for all 137 antiferromagnets in our tests, so it is as sure as the calculated order and structure."}, "notes": ["The remaining notes are on the crystal's structure and ground state.", "r²SCAN puts the magnetic metals Cr, Fe and Co too low in energy beside many of their compounds, so one that has been made can seem unstable, most of all where that element is among its competing phases.", "r²SCAN can give a metal moments that are too large, or that the real one lacks, and can choose the wrong order.", "r²SCAN's large moments on Mn made several metals' volumes over 5% too large in our tests."], "values": {"is_altermagnet": false, "largest_spin_moment_within_a_sphere_μB": 3.51}, "structure": {"cell": {"a": 3.711, "b": 11.027, "c": 3.758}, "sites": [["Mn", "4c", 0, 0.0813, 0.25], ["Fe", "4c", 0, 0.4055, 0.25], ["Fe", "4c", 0, 0.7498, 0.25]], "relaxed_in": "r²SCAN", "starting_structure": "a calculated one from the Alexandria database"}, "ground_state": {"method": "r²SCAN", "program": "dft", "energy_above_hull_meV_per_atom": 98, "magnetic_order": "antiferromagnetic"}, "notes_on_the_results": {"notes": ["In the calculated order, spins are parallel out to 2.54 Å, and opposed in all of the Mn–Mn pairs at 2.60 Å and in none of the Fe2–Mn pairs at 2.63 Å. An element's sites are numbered as they come in the structure. The real crystal's pattern can be another.", "It isn't an altermagnet, since a translation takes one spin's atoms to the other's, which makes the two spins' bands the same at every k-point. None of the orders that were searched is one."]}}